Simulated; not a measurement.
{"formula": "Cs3Y(PO4)2", "space_group": "P2_1", "property": "point defect", "of": {"defect": "Mg on Y's site", "site": ["Y", "2a", 0.3428, 0.79, 0.3361]}, "method": {"name": "HSE06 supercell at one k-point, with the atoms held where r²SCAN left them after a search in PBEsol, and corrected for its size", "program": "VASP 6.6.1, with our DFT code for the band gap and the permittivities, and pydefect 0.10.1 for the correction", "known_error": "Only two deep acceptors' levels were checked, which were 0.06 and 0.13 eV deeper than measured; it binds localised holes less deeply than our study in r²SCAN, by up to 2 eV in the widest gaps."}, "notes": ["Charges from +1 to −1 were calculated, in a supercell of 56 atoms whose images lie 10.3 Å apart. There, at one mean-value k-point, away from Γ, VASP relaxed nine defect structures with PBEsol, and then, with r²SCAN, the best at each charge that the defect held. A relaxation stops, often at its first step in the second functional, once it is predicted to gain under 4 meV more in the first or 8 meV in the second, and that gain is counted. One that runs out of steps may have up to 50 meV left. The size correction (after Kumagai and Oba) uses a static permittivity of 7.4 to 8.8 by axis. Of two sites it is on the one that is lowest at a charge of −1, by 0.06 eV in PBEsol. Its other charges were started only there, and on another site its levels may differ.", "Only the nearest neighbours are listed, so longer bonds may be left out.", "The remaining notes are on the crystal's structure and ground state.", "The gap in r²SCAN is typically 20 to 30% too narrow, by our tests."], "caution": "Some of these results are doubtful; see the notes after them.", "structure": {"cell": {"a": 10.253, "b": 10.378, "c": 10.591, "beta": 107.64}, "sites": [["Cs", "2a", 0.0099, 0, 0.2952], ["Cs", "2a", 0.0315, 0.35, 0.1659], ["Cs", "2a", 0.2728, 0.0624, 0.0662], ["Cs", "2a", 0.2811, 0.4776, 0.5184], ["Cs", "2a", 0.332, 0.5965, 0.9572], ["Cs", "2a", 0.4768, 0.8974, 0.7207], ["Y", "2a", 0.1587, 0.1453, 0.6628], ["Y", "2a", 0.3428, 0.79, 0.3361], ["P", "2a", 0.0978, 0.6704, 0.1491], ["P", "2a", 0.1334, 0.7984, 0.5762], ["P", "2a", 0.3627, 0.1351, 0.4261], ["P", "2a", 0.3991, 0.2735, 0.8464], ["O", "2a", 0.0119, 0.2486, 0.4992], ["O", "2a", 0.0228, 0.1529, 0.7928], ["O", "2a", 0.0565, 0.616, 0.0089], ["O", "2a", 0.1149, 0.9369, 0.6248], ["O", "2a", 0.1422, 0.8146, 0.1547], ["O", "2a", 0.201, 0.7119, 0.6939], ["O", "2a", 0.2185, 0.8039, 0.4783], ["O", "2a", 0.2282, 0.6024, 0.2411], ["O", "2a", 0.2672, 0.3391, 0.7559], ["O", "2a", 0.2795, 0.1238, 0.5238], ["O", "2a", 0.2908, 0.2207, 0.3088], ["O", "2a", 0.3634, 0.1266, 0.8314], ["O", "2a", 0.3854, 0.9982, 0.3764], ["O", "2a", 0.434, 0.3152, 0.9904], ["O", "2a", 0.4785, 0.8002, 0.2072], ["O", "2a", 0.4942, 0.6908, 0.4988]], "relaxed_in": "r²SCAN", "starting_structure": "a measured one from the Crystallography Open Database"}, "values": {"host_band_gap_eV": 6.26, "stable_charges": [0, -1], "further_charges_may_be_stable": true, "transition_levels": [{"charges": "0/-1", "above_valence_band_eV": 0.96, "below_conduction_band_eV": 5.29}]}, "ground_state": {"method": "r²SCAN", "program": "our DFT code", "energy_above_hull_meV_per_atom": 0, "magnetic_order": "none"}, "notes_on_the_results": {"notes": ["VASP then ran HSE06 on two of the defect's structures and on the perfect cell, with the atoms held. Those are the states that were stable in r²SCAN or might become so, and the hybrid hasn't tested any other charge. The valence-band top is the perfect cell's highest level, moved by r²SCAN's step from its k-point to the true top, and the gap of 6.3 eV is HSE06's by our DFT code.", "As the Fermi level rises through the gap, the defect's charge goes from 0 to −1. (0/−1) lies 0.96 eV above the valence-band top and 5.29 eV below the conduction-band bottom. No positive state was found to be stable in the gap (but no starting structure put a second hole into the first one's distortion).", "Counting from the valence-band top, the study from r²SCAN's energies, in the same gap, has (0/−1) at 1.86 eV. That study's energy at a charge of 0 isn't plain r²SCAN's, whose self-interaction tends to spread a carrier. The trapped hole's energy is taken from its orbital, as calculated in the same structure without that carrier.", "At a charge of −1, it has 6 O at 2.05 to 2.30 Å, where Y had 6 O at 2.19 to 2.36 Å. At a charge of 0, with one unpaired electron and 91% of the atoms' spin on two O, it has 5 O at 2.01 to 2.25 Å, where Y had 6 O at 2.19 to 2.36 Å (of which 1 O is now 2.72 Å away), and lies 0.3 Å off the site.", "With self-interaction taken out, the study in r²SCAN traps a hole 1.86 eV from the valence-band top, at a charge of 0. Methods can differ by half an eV or more on such a carrier, even on one structure.", "HSE06 often makes so wide a gap too narrow, by a few tenths of an eV or, in the widest, by over 2 eV, so levels may lie further from one edge or both than is given, and one just inside the true gap may be missed."]}, "run_times": {"this_property": ["Our DFT code, r²SCAN single point (56 atoms, 12 k-points): 16 s on 16 vCPUs (AMD EPYC).", "Our DFT code, HSE06 single point with band energies (56 atoms, 6 k-points, bands at 1 k-point): 6.7 min on 32 vCPUs (Intel Xeon).", "Our DFT code, r²SCAN single point with band energies (56 atoms, 3×3×3 k-mesh, bands at 4 k-points): 20 s on 16 vCPUs (AMD EPYC).", "Our DFT code, r²SCAN DFPT Γ-point phonons, permittivity and Born charges with their ground state (56 atoms, 12 k-points, further k-points of its own for the field's response): 5.5 min on 16 vCPUs (AMD EPYC).", "pydefect, finite-size charge corrections, 18 runs: 2 to 4 s each on 4 vCPUs, summing to 50 s.", "Its runs, timed or not, include those on the perfect crystal, and the semilocal search for the defect's structures."]}}